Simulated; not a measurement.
{"material": "P6₃/mcm Hf₅Si₃(10-10) on Cmcm ZrSi₂(010)", "family": "joints between two conductors", "design": {"substrate": "ZrSi2", "film": "Hf5Si3", "fit": 1}, "method": "One abrupt interface between two stoichiometric slabs in vacuum, at 0 K, with the film strained to the substrate. Indices are on the axes of each space group's standard setting. Each crystal was relaxed beforehand in r²SCAN+rVV10 in VASP. The learned potential PET-MAD ranked its faces and endings, and with D3 chose the arrangement, and but for magnetic metals and some other magnets set the film's thinning and inner displacements and each slab's far face, which DFT holds as they are. r²SCAN+rVV10 in our DFT code (PAW, 480 eV, dipole correction) relaxed up to 6 Å on each side of the interface, and the same atoms of each slab alone, for up to three pairs of endings. The values are those of the pair with the highest work of separation less the cost of its two cuts, which is the potential's less what the bare slabs gain in DFT.", "check_against_measurements": {"summary": "The works were compared with published values for 30 pairs. The 6 pairs of solid elements, whose values rest on estimated surface energies, were 0.27 J/m² off (root mean square), but the 24 of a metal on a carbide, nitride or boride, mostly measured as liquid drops and then raised by 28% (the median by which the solid metals' calculated surface energies exceed their liquids' measured surface tensions), were 1.3 J/m² too high on average, and their differences hardly beat predicting none (1.15 against 1.26 J/m²). The work functions of 41 faces, nearly all of elements, were 0.31 eV off, and 0.11 eV too low on average. Works between other compounds, and the distance, are unchecked. About a fifth of the library was added after this comparison: most of its magnets, ordered alloys and semimetals, every crystal of over 24 atoms, and those with Pr, Nd or a noble gas.", "properties": {"work of separation": {"bar": "missed, with an error in a change of 1.18 J/m², against a bar of 0.45 and 1.44 for predicting no change", "least_change_taken_as_resolved": "1.45 J/m²"}, "contact potential": {"bar": "missed, with an error in a change of 0.41 eV, against a bar of 0.30 and 0.82 for predicting no change", "least_change_taken_as_resolved": "0.45 eV"}}}, "warnings": ["Nothing tests how far the two crystals would react in time, or whether this interface could be grown. Other faces, endings or oxygen contents can give very different values."], "substrate": {"formula": "ZrSi2", "space_group": "Cmcm", "lattice_lengths_A": [3.682, 14.811, 3.664], "face": "(010)", "cells_in_the_ending": 1, "outer_planes_before_relaxing": "Si₂, Zr at 2.1 Å, Si at 2.9 Å", "on_the_relaxed_bare_face": "each element's outermost atom lies at a depth of 0.0 Å for Si and 2.2 Å for Zr", "bare_work_function_eV": 5.47}, "film": {"formula": "Hf5Si3", "space_group": "P6_3/mcm", "lattice_lengths_A": [7.846, 7.846, 5.456], "face": "(10-10)", "cells_in_the_ending": 1, "outer_planes_before_relaxing": "Hf₂, Hf₂ at 0.5 Å, Si₂ at 0.9 Å, Si₂ at 2.4 Å", "on_the_relaxed_bare_face": "each element's outermost atom lies at a depth of 0.0 Å for Hf and 0.8 Å for Si", "note": "The lattice lengths are the unstrained crystal's, and the bare levels the strained film's.", "bare_work_function_eV": 4.08}, "fit": "2 cells of Hf₅Si₃(10-10) on 6 of ZrSi₂(010), with [0001] along [101], in 80.9 Å² and 136 atoms; the film is strained by −0.7% and −4.8% in the plane and +1.3% along its normal", "values": {"work_of_separation_J_per_m2": 4.79, "shortest_distance_across_A": 2.7, "contact_potential_eV": -1.39}, "standard_errors": {}, "definitions": {"work_of_separation_J_per_m2": "The energy to part the interface into two relaxed slabs, with the film still strained.", "shortest_distance_across_A": "The shortest distance between an atom of the substrate and one of the film.", "contact_potential_eV": "The film's work function less the substrate's, on the bare faces that join."}, "search": ["the learned potential PET-MAD, with D3's dispersion, relaxed 72 placings of 9 pairs of endings, and has a work of separation of 4.61 J/m² for this one", "ZrSi₂ ends, before relaxing and in one cell of its face, in Si₂, Zr at 2.1 Å, Si at 2.9 Å", "Hf₅Si₃ ends, before relaxing and in one cell of its face, in Hf₂, Hf₂ at 0.5 Å, Si₂ at 0.9 Å, Si₂ at 2.4 Å"], "other_endings": ["in the same DFT with ZrSi₂ ending in Si, Zr at 0.8 Å, Si₂ at 2.9 Å, which ranks 0.81 J/m² behind: contact potential −0.16 eV and work of separation 3.86 J/m², with a bare work function of 4.24 eV for ZrSi₂ and Si–Si nearest across (its joined cell's furthest atom, of Si, moved 0.64 Å)", "in the same DFT with ZrSi₂ ending in Si, Zr at 0.8 Å, Si₂ at 2.9 Å and Hf₅Si₃ ending in Si₂, Hf₂ at 0.4 Å, Hf₂ at 0.9 Å, Hf₂Si₂ at 2.7 Å, which ranks 0.95 J/m² behind: contact potential +0.30 eV and work of separation 3.54 J/m², with a bare work function of 4.24 eV for ZrSi₂, a bare work function of 4.54 eV for Hf₅Si₃ and Si–Si nearest across (its joined cell's furthest atom, of Si, moved 0.26 Å)"], "bonding": "shortest distance across 2.70 Å (Hf–Si, the film's atom first); contacts within 1.17 times their covalent radii and 0.7 Å of both atoms' shortest: Hf–Si 29.7 per nm² at 2.70–2.91 Å", "structure": {"cell_A": [[3.664, 3.682, 0.0], [-10.991, 11.046, 0.0], [0.0, 0.0, 40.32]], "symbols": "Zr Si Si Zr Si Si Zr Si Si Zr Si Si Zr Si Si Zr Si Si Zr Si Si Zr Si Si Zr Si Si Zr Si Si Zr Si Si Zr Si Si Zr Si Si Zr Si Si Zr Si Si Zr Si Si Zr Si Si Zr Si Si Zr Si Si Zr Si Si Zr Si Si Zr Si Si Zr Si Si Zr Si Si Hf Hf Si Si Hf Hf Hf Hf Si Si Si Si Hf Hf Hf Hf Hf Hf Si Si Hf Hf Hf Hf Si Si Si Si Hf Hf Hf Hf Hf Hf Si Si Hf Hf Hf Hf Si Si Si Si Hf Hf Hf Hf Hf Hf Si Si Hf Hf Hf Hf Si Si Si Si Hf Hf Hf Hf", "substrate_atoms": 72, "positions_from_the_learned_potential_A": [[-4.58, 7.36, 6.94], [-6.41, 9.2, 7.28], [-4.58, 9.2, 8.96], [-6.41, 7.36, 9.87], [-6.41, 9.21, 11.98], [-4.58, 7.36, 11.99], [-4.58, 9.21, 14.12], [-6.41, 7.36, 14.92], [-4.58, 11.05, 16.46], [-6.42, 9.21, 17.24], [-6.43, 10.98, 19.43], [-4.57, 9.18, 19.41], [-4.58, 11.04, 6.94], [-6.41, 12.88, 7.28], [-8.24, 9.2, 8.96], [-6.41, 11.04, 9.87], [-6.41, 12.89, 11.98], [-4.58, 11.05, 11.99], [-8.24, 9.21, 14.12], [-6.41, 11.05, 14.92], [-8.25, 11.05, 16.45], [-6.39, 12.87, 17.27], [-10.07, 11.05, 19.27], [-8.16, 9.24, 19.43], [-0.92, 3.68, 6.94], [-2.75, 5.52, 7.28], [-0.92, 5.52, 8.96], [-2.75, 3.68, 9.87], [-2.75, 5.52, 11.98], [-0.92, 3.68, 11.99], [-0.92, 5.52, 14.12], [-2.75, 3.68, 14.92], [-0.91, 7.36, 16.47], [-2.73, 5.51, 17.22], [-2.75, 7.37, 19.29], [-0.92, 5.56, 19.41], [-0.92, 7.36, 6.94], [-2.75, 9.2, 7.28], [-4.58, 5.52, 8.96], [-2.75, 7.36, 9.87], [-2.75, 9.21, 11.98], [-0.92, 7.36, 11.99], [-4.58, 5.52, 14.12], [-2.75, 7.36, 14.92], [-4.58, 7.37, 16.47], [-2.76, 9.22, 17.22], [-6.39, 7.36, 19.41], [-4.58, 5.53, 19.29], [-8.25, 11.04, 6.94], [0.91, 1.84, 7.28], [-8.24, 12.89, 8.96], [-10.08, 11.04, 9.87], [0.92, 1.84, 11.98], [-8.24, 11.05, 11.99], [-8.24, 12.89, 14.12], [-10.07, 11.05, 14.92], [2.75, 3.68, 16.45], [0.9, 1.86, 17.27], [0.93, 3.75, 19.42], [-8.24, 12.89, 19.27], [2.74, 3.68, 6.94], [0.91, 5.52, 7.28], [-0.92, 1.84, 8.96], [0.91, 3.68, 9.87], [0.92, 5.52, 11.98], [2.75, 3.68, 11.99], [-0.92, 1.84, 14.12], [0.92, 3.68, 14.92], [-0.91, 3.68, 16.46], [0.92, 5.52, 17.24], [-2.76, 3.69, 19.41], [-1.0, 1.81, 19.43], [-2.3, 5.07, 33.27], [-3.19, 9.66, 33.27], [-5.83, 8.62, 33.38], [0.34, 6.11, 33.38], [-4.35, 7.14, 31.69], [-1.14, 7.59, 31.69], [-5.49, 10.13, 31.09], [-7.32, 8.29, 31.09], [-2.9, 9.37, 30.67], [-2.59, 5.37, 30.67], [-5.33, 8.12, 29.2], [-0.16, 6.61, 29.2], [-2.74, 7.37, 28.78], [-4.58, 5.53, 28.78], [-3.88, 10.35, 28.23], [-1.6, 4.38, 28.24], [-5.06, 7.84, 26.5], [-0.43, 6.89, 26.5], [-3.07, 5.86, 26.5], [-2.42, 8.87, 26.5], [-1.59, 4.37, 24.8], [-3.9, 10.36, 24.8], [-2.75, 7.37, 24.24], [-4.58, 5.53, 24.24], [-0.14, 6.59, 23.82], [-5.35, 8.14, 23.82], [-2.59, 5.37, 22.38], [-2.9, 9.36, 22.38], [-0.01, 4.61, 21.87], [-1.83, 2.77, 21.88], [-1.09, 7.54, 21.41], [-4.4, 7.19, 21.41], [-7.79, 10.6, 33.27], [2.3, 4.14, 33.27], [-0.33, 3.1, 33.38], [-5.15, 11.63, 33.38], [1.15, 1.62, 31.69], [-6.64, 13.11, 31.69], [0.0, 4.61, 31.09], [-1.83, 2.76, 31.09], [2.59, 3.84, 30.67], [-8.08, 10.89, 30.67], [0.16, 2.6, 29.2], [-5.65, 12.13, 29.2], [-8.24, 12.89, 28.78], [-10.07, 11.05, 28.78], [1.61, 4.83, 28.23], [-7.1, 9.91, 28.24], [0.44, 2.32, 26.5], [-5.93, 12.42, 26.5], [-8.56, 11.38, 26.5], [3.07, 3.35, 26.5], [-7.09, 9.9, 24.81], [1.6, 4.84, 24.81], [-8.24, 12.89, 24.22], [-10.07, 11.05, 24.22], [-5.64, 12.12, 23.81], [0.15, 2.61, 23.81], [-8.07, 10.88, 22.39], [2.58, 3.85, 22.4], [-5.49, 10.13, 21.88], [-7.32, 8.28, 21.87], [-6.58, 13.06, 21.34], [1.09, 1.67, 21.34]], "relaxed_positions_A": [[-4.58, 7.36, 6.94], [-6.41, 9.2, 7.28], [-4.58, 9.2, 8.96], [-6.41, 7.36, 9.87], [-6.41, 9.21, 11.98], [-4.58, 7.36, 11.99], [-4.58, 9.21, 14.12], [-6.41, 7.36, 14.92], [-4.58, 11.05, 16.46], [-6.41, 9.2, 17.24], [-6.4, 10.99, 19.47], [-4.61, 9.19, 19.45], [-4.58, 11.04, 6.94], [-6.41, 12.88, 7.28], [-8.24, 9.2, 8.96], [-6.41, 11.04, 9.87], [-6.41, 12.89, 11.98], [-4.58, 11.05, 11.99], [-8.24, 9.21, 14.12], [-6.41, 11.05, 14.92], [-8.24, 11.05, 16.46], [-6.4, 12.88, 17.29], [-10.07, 11.05, 19.35], [-8.18, 9.2, 19.47], [-0.92, 3.68, 6.94], [-2.75, 5.52, 7.28], [-0.92, 5.52, 8.96], [-2.75, 3.68, 9.87], [-2.75, 5.52, 11.98], [-0.92, 3.68, 11.99], [-0.92, 5.52, 14.12], [-2.75, 3.68, 14.92], [-0.92, 7.36, 16.46], [-2.73, 5.51, 17.25], [-2.75, 7.36, 19.35], [-0.89, 5.54, 19.44], [-0.92, 7.36, 6.94], [-2.75, 9.2, 7.28], [-4.58, 5.52, 8.96], [-2.75, 7.36, 9.87], [-2.75, 9.21, 11.98], [-0.92, 7.36, 11.99], [-4.58, 5.52, 14.12], [-2.75, 7.36, 14.92], [-4.58, 7.37, 16.46], [-2.76, 9.22, 17.25], [-6.4, 7.39, 19.44], [-4.58, 5.52, 19.36], [-8.25, 11.04, 6.94], [0.91, 1.84, 7.28], [-8.24, 12.89, 8.96], [-10.08, 11.04, 9.87], [0.92, 1.84, 11.98], [-8.24, 11.05, 11.99], [-8.24, 12.89, 14.12], [-10.07, 11.05, 14.92], [2.75, 3.68, 16.46], [0.91, 1.85, 17.29], [0.91, 3.74, 19.47], [-8.24, 12.89, 19.36], [2.74, 3.68, 6.94], [0.91, 5.52, 7.28], [-0.92, 1.84, 8.96], [0.91, 3.68, 9.87], [0.92, 5.52, 11.98], [2.75, 3.68, 11.99], [-0.92, 1.84, 14.12], [0.92, 3.68, 14.92], [-0.92, 3.68, 16.46], [0.92, 5.53, 17.24], [-2.76, 3.66, 19.44], [-0.98, 1.84, 19.47], [-2.3, 5.07, 33.39], [-3.19, 9.66, 33.39], [-5.83, 8.62, 33.5], [0.34, 6.11, 33.5], [-4.35, 7.14, 31.81], [-1.14, 7.59, 31.81], [-5.5, 10.13, 31.21], [-7.33, 8.29, 31.21], [-2.9, 9.37, 30.79], [-2.59, 5.36, 30.79], [-5.34, 8.12, 29.32], [-0.16, 6.61, 29.32], [-2.75, 7.37, 28.9], [-4.58, 5.52, 28.9], [-3.89, 10.35, 28.35], [-1.61, 4.38, 28.36], [-5.06, 7.84, 26.62], [-0.43, 6.89, 26.62], [-3.07, 5.86, 26.62], [-2.42, 8.87, 26.62], [-1.6, 4.37, 24.92], [-3.9, 10.36, 24.92], [-2.75, 7.37, 24.32], [-4.58, 5.52, 24.33], [-0.14, 6.59, 23.93], [-5.35, 8.14, 23.92], [-2.59, 5.37, 22.47], [-2.9, 9.36, 22.47], [0.0, 4.6, 21.95], [-1.83, 2.77, 21.95], [-1.07, 7.53, 21.49], [-4.42, 7.2, 21.49], [-7.8, 10.59, 33.39], [2.3, 4.14, 33.39], [-0.34, 3.1, 33.5], [-5.16, 11.63, 33.5], [1.14, 1.62, 31.81], [-6.64, 13.11, 31.81], [0.0, 4.6, 31.21], [-1.83, 2.76, 31.21], [2.59, 3.84, 30.79], [-8.09, 10.89, 30.79], [0.16, 2.6, 29.32], [-5.65, 12.13, 29.32], [-8.24, 12.89, 28.9], [-10.07, 11.05, 28.9], [1.61, 4.83, 28.35], [-7.1, 9.91, 28.36], [0.44, 2.32, 26.62], [-5.93, 12.42, 26.62], [-8.56, 11.38, 26.62], [3.07, 3.35, 26.62], [-7.09, 9.89, 24.94], [1.6, 4.84, 24.94], [-8.24, 12.89, 24.34], [-10.07, 11.05, 24.34], [-5.64, 12.12, 23.92], [0.15, 2.62, 23.92], [-8.08, 10.88, 22.51], [2.58, 3.85, 22.51], [-5.49, 10.13, 21.95], [-7.33, 8.28, 21.94], [-6.59, 13.07, 21.49], [1.1, 1.66, 21.49]], "largest_force_eV_per_A": 0.023}, "run_times": ["structure search with the learned potential PET-MAD and D3 (136 atoms): 202 s on 16 vCPUs (Intel Xeon).", "r²SCAN+rVV10 relaxation of a slab in our DFT code, 7 runs (64 to 136 atoms): 53 to 1,293 s each on 16 vCPUs (AMD EPYC, Intel Xeon).", "r²SCAN+rVV10 single point of a slab in our DFT code, 7 runs (64 to 136 atoms): 36 to 385 s each on 16 vCPUs (AMD EPYC, Intel Xeon)."]}